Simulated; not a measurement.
{"formula": "Re2C", "space_group": "P6_3/mmc", "property": "the elastic constants, and the bulk, shear and Young's moduli", "method": {"name": "small strains, starting from the crystal as relaxed in r²SCAN+rVV10", "program": "our DFT code", "run_in": "r²SCAN+rVV10", "as_run": ["Our DFT code strained the relaxed crystal, in r²SCAN+rVV10."], "in_general": "The cell is strained slightly along each independent direction, its atoms are relaxed, and the elastic constants are read from the stresses, in the ground state's own method and magnetic order. The moduli are Hill's means for a dense polycrystal at 0 K. They say how a perfect crystal gives at first, and nothing of when it yields or breaks. Our DFT code, VASP or ABINIT gives the forces and stresses, and our own scripts fit the constants to them. Outside our DFT code they also relax the atoms, and they correct VASP's stress for its cutoff."}, "notes": ["Our DFT code strained the relaxed crystal, in r²SCAN+rVV10."], "values": {"bulk_modulus_in_GPa": 434, "shear_modulus_in_GPa": 288, "Young's_modulus_in_GPa": 707}, "structure": {"cell": {"a": 2.84, "c": 9.834}, "sites": [["Re", "4f", "1/3", "2/3", 0.6083], ["C", "2c", "1/3", "2/3", 0.25]], "relaxed_in": "r²SCAN+rVV10", "starting_structure": "a calculated one from the Materials Project"}, "notes_on_the_results": {"notes": ["Elastic constants in GPa (atoms relaxed under strains of about 2%, x along a and y in the plane of a and b): C₁₁ = 782, C₁₂ = 240, C₁₃ = 216, C₃₃ = 1012, C₄₄ = 272.", "A polycrystal, by Hill's mean: bulk modulus 434 GPa, shear modulus 288 GPa, Young's modulus 707 GPa, Poisson's ratio 0.23."]}, "run_times": {"this_calculation": ["Our DFT code, r²SCAN+rVV10 relaxation in a fixed cell for the elastic constants, 4 runs (6 atoms, 4,032 k-points): from 14 s (3 steps) to 93 s (5 steps) on 16 vCPUs, summing to 3.4 min."]}}